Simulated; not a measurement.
{"formula": "Rb2In2Sb2O", "space_group": "C2/m", "property": "electric field gradients and quadrupole couplings", "method": {"name": "r²SCAN+rVV10", "program": "dft", "known_error": "In our tests on 74 crystals, 83 quadrupole couplings of various elements lay typically 10% from the measured ones, and within 25% four times in five, though small ones can be far off."}, "notes": ["The gradients are for atoms at rest. Vzz is the tensor's principal value of largest size. A coupling is the size of eQVzz/h, for the isotope's tabulated quadrupole moment Q (Stone, IAEA, INDC(NDS)-0833, 2021).", "Spin–orbit coupling is left out, which can move the gradients at and beside In and Sb. In our tests it moved some heavy elements' by next to nothing, and Bi's in Bi₂Se₃ by over half.", "The remaining notes are on the crystal's structure and ground state.", "The gap of an oxide of Zn, Cd, In or tetravalent Sn in r²SCAN+rVV10 is often half the real one.", "With spin–orbit coupling a gap in r²SCAN+rVV10 is usually too narrow, so it needn't be nearer the real one than the gap without."], "caution": "Some of these results are doubtful; see the notes after them.", "values": {"sites": {"Rb": {"Vzz_1e21_V_per_m2": -1.62, "asymmetry": 0.81, "isotope": "87Rb", "quadrupole_coupling_size_MHz": 5.23, "highest_NQR_line_MHz": 2.89}, "In": {"Vzz_1e21_V_per_m2": 3.45, "asymmetry": 0.27, "isotope": "115In", "quadrupole_coupling_size_MHz": 64.4, "highest_NQR_line_MHz": 10.7}, "Sb": {"Vzz_1e21_V_per_m2": -7.88, "asymmetry": 0.77, "Vzz_axis": "at 60° to its shortest bond (to In)", "isotope": "121Sb", "quadrupole_coupling_size_MHz": 103, "highest_NQR_line_MHz": 28.4}, "O": {"Vzz_1e21_V_per_m2": 10.9, "asymmetry": 0.01, "isotope": "17O", "quadrupole_coupling_size_MHz": 6.74, "highest_NQR_line_MHz": 2.02}}}, "structure": {"cell": {"a": 13.444, "b": 4.54, "c": 8.191, "beta": 121.15}, "sites": [["Rb", "4i", 0.4557, 0, 0.7126], ["In", "4i", 0.1727, 0, 0.0678], ["Sb", "4i", 0.1909, 0, 0.7254], ["O", "2a", 0, 0, 0]], "relaxed_in": "r²SCAN+rVV10", "starting_structure": "a calculated one from the Alexandria database"}, "ground_state": {"method": "r²SCAN+rVV10", "program": "dft", "energy_above_hull_meV_per_atom": 26, "magnetic_order": "none"}, "notes_on_the_results": {"notes": ["By Löwdin's projections, Sb's p orbital along the axis of Vzz holds 1.37 electrons, and the two across it 1.24 each on average. These counts move charge from anions to cations, so they compare only between sites with like neighbours, and to about 0.03 electron. In our tests an imbalance of under 0.2 electron followed the gradient poorly.", "Where the asymmetry is near 1, Vzz's sign and axis say little."]}, "run_times": {"this_property": ["r²SCAN+rVV10 single point with electric field gradients (7 atoms, 192 k-points): 39 s on 4 vCPUs (Intel Xeon).", "r²SCAN+rVV10 single point (7 atoms, 192 k-points): 40 s on 4 vCPUs (Intel Xeon).", "Together these used 5.3 vCPU-minutes."]}}